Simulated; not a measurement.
{"formula": "NiHf2S4", "space_group": "Cm", "property": "electric field gradients and quadrupole couplings", "method": {"name": "r²SCAN", "program": "our DFT code", "known_error": "In our tests on 74 crystals, 83 quadrupole couplings of various elements lay typically 10% from the measured ones, and within 25% four times in five, though small ones can be far off."}, "notes": ["The gradients are for atoms at rest. Vzz is the tensor's principal value of largest size. A coupling is the size of eQVzz/h, for the isotope's tabulated quadrupole moment Q (Stone, IAEA, INDC(NDS)-0833, 2021). A site's number counts its element's sites in the structure's order.", "Spin–orbit coupling is left out, which can move the gradients at and beside Hf. In our tests it moved some heavy elements' by next to nothing, and Bi's in Bi₂Se₃ by over half.", "The gradient at Ni is less sure than the known error says. In our repeats of gradients over 0.3 × 10²¹ V/m² that passed our other checks, our DFT code's and VASP's sizes differed by over a quarter at 17 of 48 sites of Ni and 12 of 44 of Ir, against 4% of all others."], "caution": "The crystal's structure or ground state is in some doubt; see the notes after the results.", "structure": {"cell": {"a": 13.202, "b": 3.657, "c": 6.251, "beta": 118.33}, "sites": [["Ni", "2a", 0, 0, 0], ["Hf", "2a", 0.1776, 0, 0.5025], ["Hf", "2a", 0.6718, 0, 0.0093], ["S", "2a", 0.0508, 0, 0.7089], ["S", "2a", 0.3012, 0, 0.2972], ["S", "2a", 0.5464, 0, 0.2173], ["S", "2a", 0.8017, 0, 0.798]], "relaxed_in": "r²SCAN", "starting_structure": "a guess, made by putting other elements into another crystal's structure, and relaxing or resizing it with learned potentials"}, "values": {"sites": {"Ni": {"Vzz_1e21_V_per_m2": -0.77, "asymmetry": 0.05, "isotope": "61Ni", "quadrupole_coupling_size_MHz": 3.01, "highest_NQR_line_MHz": 1.51}, "Hf1": {"Vzz_1e21_V_per_m2": 5.05, "asymmetry": 0.47, "isotope": "177Hf", "quadrupole_coupling_size_MHz": 412, "highest_NQR_line_MHz": 86.2}, "Hf2": {"Vzz_1e21_V_per_m2": 1.92, "asymmetry": 0.79, "isotope": "177Hf", "quadrupole_coupling_size_MHz": 156, "highest_NQR_line_MHz": 31.3}, "S1": {"Vzz_1e21_V_per_m2": 3.46, "asymmetry": 0.42, "Vzz_axis": "at 13° to its shortest bond (to Ni)", "isotope": "33S", "quadrupole_coupling_size_MHz": 5.8, "highest_NQR_line_MHz": 2.98}, "S2": {"Vzz_1e21_V_per_m2": -1.21, "asymmetry": 0.78, "Vzz_axis": "at 40° to its shortest bond (to Hf)", "isotope": "33S", "quadrupole_coupling_size_MHz": 2.02, "highest_NQR_line_MHz": 1.11}, "S3": {"Vzz_1e21_V_per_m2": -3.32, "asymmetry": 0.37, "Vzz_axis": "at 76° to its shortest bond (to Ni)", "isotope": "33S", "quadrupole_coupling_size_MHz": 5.58, "highest_NQR_line_MHz": 2.85}, "S4": {"Vzz_1e21_V_per_m2": 2.47, "asymmetry": 0.15, "Vzz_axis": "towards a neighbouring Ni", "isotope": "33S", "quadrupole_coupling_size_MHz": 4.14, "highest_NQR_line_MHz": 2.08}}}, "ground_state": {"method": "r²SCAN", "program": "our DFT code", "energy_above_hull_meV_per_atom": 13, "magnetic_order": "none"}, "notes_on_the_results": {"notes": ["By Löwdin's projections, S1's p orbital along the axis of Vzz holds 1.52 electrons, and the two across it 1.57 each on average; S3's p orbital along the axis of Vzz holds 1.57 electrons, and the two across it 1.52 each on average; S4's p orbital along the axis of Vzz holds 1.56 electrons, and the two across it 1.57 each on average. These counts move charge from anions to cations, so they compare only between sites with like neighbours, and to about 0.03 electron. In our tests an imbalance of under 0.2 electron followed the gradient poorly.", "The remaining notes are on the crystal's structure and ground state.", "In r²SCAN, a gap as narrow as this crystal's is often half the real one, or less."]}, "run_times": {"this_property": ["Our DFT code, r²SCAN single point with electric field gradients (7 atoms, 288 k-points): 31 s on 4 vCPUs (AMD EPYC).", "Our DFT code, r²SCAN single point (7 atoms, 288 k-points): 34 s on 4 vCPUs (AMD EPYC).", "Together these used 4.3 vCPU-minutes."]}}